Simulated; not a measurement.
{"formula": "HfZr3Se8", "space_group": "R-3m", "property": "spin–orbit splittings at the band edges", "method": {"name": "r²SCAN with spin–orbit coupling", "program": "dft", "known_error": "In our tests on 11 semiconductors with no atom heavier than tellurium, r²SCAN's split-off energies were typically 5% under the measured ones (in Carrier and Wei, arXiv:cond-mat/0403409), while its gaps are usually too narrow, and its spin splittings have had only one test against measurement (Sakano et al., arXiv:1205.3005)."}, "notes": ["The bands, and so the gap, were made self-consistent with spin–orbit coupling, with no atom moved.", "The crystal has an inversion, which with time reversal keeps every level twofold, so no band's spins are split.", "The remaining notes are on the crystal's structure and ground state.", "With spin–orbit coupling a gap in r²SCAN+rVV10 is usually too narrow, so it needn't be nearer the real one than the gap without."], "caution": "The crystal's structure or ground state is in some doubt; see the notes after the results.", "values": {"r²SCAN_gap_without_the_coupling_eV": 0.57, "r²SCAN_gap_with_the_coupling_eV": 0.41, "valence_top_at": "Γ", "conduction_bottom_at": "Γ", "valence_split_off_energy_eV": 0.48, "valence_spin_splitting_meV": 0, "valence_spin_splitting_coefficient_α_eV_Å": 0, "conduction_spin_splitting_meV": 0, "conduction_spin_splitting_coefficient_α_eV_Å": 0}, "structure": {"cell": {"a": 7.564, "c": 19.052}, "sites": [["Hf", "3a", 0, 0, 0], ["Zr", "9e", 0.5, 0, 0], ["Se", "6c", 0, 0, 0.251], ["Se", "18h", 0.1653, 0.8347, 0.082]], "relaxed_in": "r²SCAN+rVV10", "starting_structure": "a calculated one from the Alexandria database"}, "ground_state": {"method": "r²SCAN+rVV10", "program": "dft", "energy_above_hull_meV_per_atom": 10, "magnetic_order": "none"}, "notes_on_the_results": {"notes": ["Without the coupling, the valence edge at Γ has three levels within 118 meV. With it, the second pair of levels there lies 80 meV lower than the first, and the third 531 meV lower. That fits one threefold level which the crystal field has split, with a split-off energy of 481 meV, though the levels' orbitals weren't examined.", "Without the coupling, the conduction edge at Γ has three levels within 27 meV. With it, the second pair of levels there lies 35 meV higher than the first, and the third 36 meV higher. The closest fit to one threefold level has a split-off energy of 20 meV. That doesn't count as a value, since the fit misses one of the levels by 5.7 meV.", "The remaining notes are on the crystal's structure and ground state.", "The crystal's relaxation began in space group C2/m with 12 atoms in the primitive cell, and ended within 0.03 Å of the higher symmetry of space group R-3m.", "At its size, the gap in r²SCAN+rVV10 is typically 20 to 40% too narrow, by our tests, and can be under half the real one."]}, "run_times": {"this_property": ["r²SCAN single point, 2 runs (12 atoms): 11 s (3×3×3 k-mesh) and 26 s (5×5×5 k-mesh) on 4 vCPUs (AMD EPYC).", "r²SCAN single point with band energies (12 atoms, 4×4×4 k-mesh, bands at 134 k-points): 17 s on 16 vCPUs (AMD EPYC).", "r²SCAN single point with band energies (12 atoms, 4×4×4 k-mesh, bands at 5 k-points): 16 s on 4 vCPUs (AMD EPYC).", "r²SCAN+SOC single point with band energies (12 atoms, 48 k-points, with a search for the band edges over many further k-points): 27 s on 16 vCPUs (AMD EPYC).", "Together these used 15 vCPU-minutes."]}}